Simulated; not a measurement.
{"formula": "C10H4Br2N4S4", "space_group": "P2_1/c", "property": "effective masses", "method": {"name": "r²SCAN+rVV10 without spin–orbit coupling or phonons, as the bare bands' conductivity masses, averaged over each edge's carriers at 300 K", "program": "The DFT code and BoltzTraP2 26.3.1", "known_error": "We have no test on crystals of molecules, whose masses depend strongly on the functional, and whose real carriers often hop as small polarons."}, "notes": ["A carrier's mass is the harmonic mean over directions.", "The distance to the next band is the least at one k-point, among the states within 0.1 eV of the edge.", "Values are capped at 50 mₑ. A heavier mass is only rough, and the interpolation's noise can make it far too light.", "Coordinates of k are in the reciprocal axes of the conventional cell."], "caution": "The crystal's structure or ground state is in some doubt; see the notes after the results.", "values": {"electron_mass_mₑ": 1.9, "electron_masses_by_direction_mₑ": {"along c": 0.98, "along b": 1.9, "normal to the bc plane": "over 50"}, "electron_density_of_states_mass_mₑ": 2.8, "effective_density_of_conduction_states_at_300_K_per_cm3": 1.2e+20, "conduction_bottom_at": "Γ", "distance_to_the_next_conduction_band_eV": 0.35, "hole_mass_mₑ": 1.4, "hole_masses_by_direction_mₑ": {"along b": 0.79, "at 11° from the normal to the bc plane": 1.1, "at 11° from c": 48}, "hole_density_of_states_mass_mₑ": 2.5, "effective_density_of_valence_states_at_300_K_per_cm3": 9.7e+19, "valence_top_at": "zone-boundary point k = (0.5, 0, 0)", "distance_to_the_next_valence_band_eV": 0.0}, "structure": {"cell": {"a": 11.271, "b": 6.08, "c": 10.937, "beta": 108.85}, "sites": [["C", "4e", 0.1168, 0.2408, 0.0097], ["C", "4e", 0.2046, 0.0795, 0.5164], ["C", "4e", 0.2771, 0.0412, 0.4388], ["C", "4e", 0.3393, 0.7449, 0.0826], ["C", "4e", 0.3552, 0.6453, 0.9768], ["H", "4e", 0.2744, 0.147, 0.3584], ["H", "4e", 0.4206, 0.7024, 0.9302], ["N", "4e", 0.0645, 0.2409, 0.1023], ["N", "4e", 0.1027, 0.1017, 0.9129], ["S", "4e", 0.0308, 0.6094, 0.3489], ["S", "4e", 0.2309, 0.615, 0.1375], ["Br", "4e", 0.4252, 0.508, 0.6695]], "relaxed_in": "r²SCAN+rVV10", "starting_structure": "a measured one from the Crystallography Open Database"}, "ground_state": {"method": "r²SCAN+rVV10", "program": "dft", "energy_above_hull_meV_per_atom": 381, "magnetic_order": "none"}, "notes_on_the_results": {"notes": ["The conduction band comes within 0.02 eV of its bottom at the zone-boundary point k = (0.5, 0, 0) too.", "Electrons, whose edge lies at Γ: 0.98 mₑ along c, 1.89 along b and 840 normal to the bc plane, with a harmonic mean of 1.94. Their band comes within 0.02 eV of that edge at the zone-boundary point k = (0.5, 0, 0), where the gap counts as direct. Their density-of-states mass, with all bands and valleys, is 2.80 mₑ. At the edge's own wavevector, the next band lies 0.54 eV higher. Among the states within 0.1 eV of the edge, that vertical distance falls to about 0.35 eV.", "The remaining notes are on the crystal's structure and ground state.", "In our tests on crystals of molecules, so narrow a gap in r²SCAN+rVV10 was typically 25 to 40% narrower than HSE06's, which may itself be too narrow."]}, "run_times": {"this_property": ["r²SCAN+rVV10 single point with band energies, 6 runs (48 atoms, 18 k-points): from 13 s (bands at 28 k-points) to 86 s (bands at 254 k-points) on 16 vCPUs, summing to 4.1 min.", "BoltzTraP2, band interpolation and Boltzmann transport (48 atoms, 5 bands, 558 irreducible k-points): 10 s on 4 vCPUs (Intel Xeon).", "Together these used 66 vCPU-minutes."]}}